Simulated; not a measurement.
{"formula": "MoSeS", "space_group": "R3m", "property": "point defect", "of": {"defect": "Se vacancy"}, "method": {"name": "r²SCAN+rVV10 supercell at one k-point, searched from several starting structures in PBEsol, corrected for its size, and set against HSE06's band edges", "program": "VASP 6.6.1, with our DFT code for the band edges and the permittivity, and pydefect 0.10.1 for the correction", "known_error": "Seven anion vacancies' levels were 0.6 eV from measured ones on average; formation energies were 0.5 eV off for Schottky and Frenkel pairs, nearly all in halides, and a like calculation of neutral oxygen vacancies was 0.8 eV off."}, "notes": ["Charges from +2 to −4 were calculated, in a supercell of 48 atoms whose images lie 9.8 Å apart. There, at one mean-value k-point, away from Γ, VASP relaxed 14 defect structures with PBEsol, and then, with r²SCAN+rVV10, the best at each charge that the defect held. A relaxation stops, often at its first step in the second functional, once it is predicted to gain under 4 meV more in the first or 8 meV in the second, and that gain is counted. One that runs out of steps may have up to 50 meV left. The size correction (after Kumagai and Oba) uses a static permittivity of 6.6 to 16.0 by axis."], "caution": "Some of these results are doubtful; see the notes after them.", "structure": {"cell": {"a": 3.24, "c": 19.014}, "sites": [["Mo", "3a", 0, 0, 0], ["Se", "3a", 0, 0, 0.4223], ["S", "3a", 0, 0, 0.2534]], "relaxed_in": "r²SCAN+rVV10", "starting_structure": "a calculated one from the Open Quantum Materials Database"}, "values": {"host_band_gap_eV": 1.37, "stable_charges": [0, -1, -2], "transition_levels": [{"charges": "0/-1", "above_valence_band_eV": 0.74, "below_conduction_band_eV": 0.62}, {"charges": "-1/-2", "above_valence_band_eV": 1.21, "below_conduction_band_eV": 0.16}], "formation_energy_with_fermi_level_at_valence_band_top_eV": {"0": 1.56, "-1": 2.31, "-2": 3.52, "-3": 5.54}, "formation_energy_with_fermi_level_in_mid_gap_eV": 1.56, "growth_for_these_energies": {"favours_the_defect": "most", "chemical_potentials_from_elements_at_0_K_eV": {"Se": -1.13}, "in_equilibrium_with": ["the phases into which the crystal would decompose, in its place", "elemental Mo", "solid MoS₂ from the Materials Project"]}, "opposite_growth": {"chemical_potentials_from_elements_at_0_K_eV": {"Se": 0.0}, "in_equilibrium_with": ["the phases into which the crystal would decompose, in its place", "elemental Se"], "adds_to_formation_energy_eV": 1.13}, "unpaired_electrons": {"0": 0, "-1": 1, "-2": 2}, "capture_of_a_carrier": {"charge_before": -1, "captures": "hole", "zero_phonon_line_eV": 0.74, "relaxation_energy_eV": 0.09, "mean_phonon_energy_meV": 24, "huang_rhys_factor": 3.5, "classical_barrier_to_nonradiative_capture_eV": 1.24, "emission_peak_if_radiative_eV": 0.66, "emission_width_at_300_K_eV": 0.16}}, "ground_state": {"method": "r²SCAN+rVV10", "program": "our DFT code", "energy_above_hull_meV_per_atom": 7, "magnetic_order": "none"}, "notes_on_the_results": {"notes": ["Aligned by the mean electrostatic potential, HSE06's valence-band top lies 0.24 eV below r²SCAN+rVV10's, and its conduction-band bottom 0.19 eV above r²SCAN+rVV10's, whose gap is 0.94 eV with the supercell's settings. Unless it is said below, a deep level stays put while those edges move, so its depth changes by that edge's shift.", "At a charge of 0, its 3 nearest Mo (at first 2.52 Å away) move by under 0.05 Å on average. At a charge of −1, with one unpaired electron and 74% of the atoms' spin on two Mo, its 3 nearest Mo (at first 2.52 Å away) move by under 0.05 Å on average. At a charge of −2, with two unpaired electrons and 81% of the atoms' spin on three Mo, its 3 nearest Mo (at first 2.52 Å away) move about 0.05 Å outwards.", "These energies put the crystal 7 meV per atom above its competing phases of other formulas, which is within the functional's error, so it is taken as level with them, which narrows the chemical potentials' range or fixes them.", "At a charge of −1 the defect can capture a hole from the valence-band top, which frees 0.74 eV. The atoms then move, by 1.4 amu^½ Å in mass-weighted distance, and give 0.09 eV to phonons, so the emission peaks at 0.66 eV. By the forces that set off that motion, the phonons' mean energy is 24 meV, and so the Huang–Rhys factor is 3.5. That makes the band 0.11 eV wide at half its height in the cold, and 0.16 eV at 300 K. The two states' parabolas cross 1.2 eV up, which is the classical barrier to capture without light. Any error in HSE06's gap passes into these energies. Stiff modes rule the phonons' mean energy, so the Huang–Rhys factor is a lower bound. In our tests in GaN, this method's emission peaks were 0.15 to 0.9 eV too low.", "That near the conduction-band bottom, and at so high a charge, (−1/−2) may not lie in the gap at all, given the error of the correction for the cell's size.", "With the Fermi level at the valence-band top, the formation energy is 7.93 eV at a charge of −4. By these runs that charge is never stable, and in a larger cell the defect may not keep it.", "At a charge of −3, where it isn't stable, the last carriers may be the band's own, which only so small a cell holds near the defect. The size correction reaches 1.8 eV, so the energy at a charge of −3 is less sure. The level (−1/−2) lies inside r²SCAN's own conduction band, and would leave the gap if it moved with that edge to HSE06's. Each charge's spin was chosen in PBEsol, at a k-point that splits degenerate levels, so a higher one may be the true one.", "The remaining notes are on the crystal's structure and ground state.", "At its size, the gap in r²SCAN+rVV10 is typically 20 to 40% too narrow, by our tests, and can be under half the real one."]}, "run_times": {"this_property": ["Our DFT code, r²SCAN single point, 2 runs (3 atoms): 4 s (196 k-points) and 4 s (722 k-points) on 4 vCPUs (AMD EPYC).", "Our DFT code, r²SCAN single point with band energies, 3 runs (3 atoms): from 3 s (196 k-points, bands at 37 k-points) to 7 s (432 k-points, bands at 4 k-points) on 4 vCPUs (AMD EPYC), summing to 15 s.", "Our DFT code, HSE06 single point with band energies (3 atoms, 432 k-points, bands at 3 k-points): 31 s on 16 vCPUs (AMD EPYC).", "Our DFT code, r²SCAN DFPT Γ-point phonons, permittivity and Born charges with their ground state (3 atoms, 338 k-points, further k-points of its own for the field's response): 37 s on 4 vCPUs (AMD EPYC).", "pydefect, finite-size charge corrections, 17 runs: 2 to 3 s each on 4 vCPUs, summing to 46 s.", "Its runs, timed or not, include those on the perfect crystal, and any on an element, but not those behind its hull of competing phases."]}}